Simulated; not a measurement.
{"formula": "LaY6Sc", "space_group": "P4/mmm", "property": "magnetic moments under pressure", "method": {"name": "r²SCAN, from cells of slightly less and more volume with the shape and atoms relaxed, at 0 K", "program": "dft", "known_error": "In our tests of r²SCAN on three strongly magnetic metals, the net moment's fall with pressure was within 12% of the measured one in two of them, but three times too small in YFe₂, and in 29 crystals whose d ln m/d ln V was 1 or more, another meta-GGA found no magnetic order in half, and typically differed by a factor of two in the rest."}, "notes": ["The remaining notes are on the crystal's structure and ground state.", "r²SCAN can give a metal moments that are too large, or that the real one lacks, and can choose the wrong order."], "structure": {"cell": {"a": 5.229, "c": 9.687}, "sites": [["La", "1a", 0, 0, 0], ["Y", "1c", 0.5, 0.5, 0], ["Y", "1d", 0.5, 0.5, 0.5], ["Y", "4i", 0, 0.5, 0.2556], ["Sc", "1b", 0, 0, 0.5]], "relaxed_in": "r²SCAN", "starting_structure": "a calculated one from the Alexandria database"}, "values": {"log_moment_slope_with_log_volume": 0.75, "hydrostatic_bulk_modulus_GPa": 37.3}, "ground_state": {"method": "r²SCAN", "program": "dft", "energy_above_hull_meV_per_atom": 66, "magnetic_order": "antiferromagnetic"}, "notes_on_the_results": {"notes": ["With 2% less and more volume (steps of 0.02 in ln V), and the shape and atoms relaxed, in the same magnetic order, the pressure changes by +0.77 and −0.72 GPa, which is a bulk modulus of 37.3 GPa. Each 1% of volume changes a by 0.37% and c by 0.25%.", "The integral of the spin density's size, which is 0.81 μB per atom, changes by −1.56% when squeezed and by +1.44% when stretched, so d ln m/d ln V is 0.75."]}, "run_times": {"this_property": ["r²SCAN relaxation in a fixed cell, 5 runs (16 atoms, 196 k-points, spin-polarised): from 75 s to 2.5 min (both of those: 1 step) on 16 vCPUs, summing to 9.1 min."]}}